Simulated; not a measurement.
{"formula": "W7Co6", "space_group": "R-3m", "property": "electric field gradients and quadrupole couplings", "method": {"name": "r²SCAN", "program": "dft", "known_error": "In our tests on 74 crystals, 83 quadrupole couplings of various elements lay typically 10% from the measured ones, and within 25% four times in five, though small ones can be far off."}, "notes": ["The gradients are for atoms at rest. Vzz is the tensor's principal value of largest size. A coupling is the size of eQVzz/h, for the isotope's tabulated quadrupole moment Q (Stone, IAEA, INDC(NDS)-0833, 2021). A site's number counts its element's sites in the structure's order.", "Spin–orbit coupling is left out, which can move the gradients at and beside W. In our tests it moved some heavy elements' by next to nothing, and Bi's in Bi₂Se₃ by over half.", "We haven't compared a gradient at W1, W2, W3 and W4 with measurement, so the known error doesn't cover it.", "The remaining notes are on the crystal's structure and ground state.", "r²SCAN puts the magnetic metals Cr, Fe and Co too low in energy beside many of their compounds, so one that has been made can seem unstable, most of all where that element is among its competing phases."], "values": {"sites": {"W1": {"Vzz_1e21_V_per_m2": 1.72, "asymmetry": 0.0}, "W2": {"Vzz_1e21_V_per_m2": -5.74, "asymmetry": 0.0}, "W3": {"Vzz_1e21_V_per_m2": 2.55, "asymmetry": 0.0}, "W4": {"Vzz_1e21_V_per_m2": -0.5, "asymmetry": 0.0}, "Co": {"Vzz_1e21_V_per_m2": 1.65, "asymmetry": 0.08, "Vzz_axis": "at right angles to c", "isotope": "59Co", "quadrupole_coupling_size_MHz": 16.7, "highest_NQR_line_MHz": 3.58}}}, "structure": {"cell": {"a": 4.769, "c": 25.74}, "sites": [["W", "3a", 0, 0, 0], ["W", "6c", 0, 0, 0.1646], ["W", "6c", 0, 0, 0.347], ["W", "6c", 0, 0, 0.4506], ["Co", "18h", 0.1633, 0.8367, 0.7452]], "relaxed_in": "r²SCAN", "starting_structure": "a calculated one from the Open Quantum Materials Database"}, "ground_state": {"method": "r²SCAN", "program": "dft", "energy_above_hull_meV_per_atom": 91, "magnetic_order": "none"}, "notes_on_the_results": {"notes": ["Among the atoms of Co, Vzz lies along 3 different directions.", "By Löwdin's projections, Co's d orbitals hold 7.83 electrons, and dxy + dx²−y² − (dxz + dyz)/2 − dz² is +0.02, with z along the axis of Vzz. These counts move charge from anions to cations, so they compare only between sites with like neighbours, and to about 0.03 electron. A positive imbalance makes Vzz more positive, but uneven p orbitals, which aren't counted, often outweigh it.", "At W1, W2, W3 and W4, a coarser mesh of k-points may change the gradient by up to a quarter, or by 0.04 × 10²¹ V/m² where it is small."]}, "run_times": {"this_property": ["r²SCAN single point with electric field gradients (13 atoms, 1,323 k-points): 15 s on 16 vCPUs (AMD EPYC).", "r²SCAN single point with electric field gradients (13 atoms, 578 k-points): 27 s on 4 vCPUs (AMD EPYC).", "r²SCAN single point (13 atoms, 578 k-points): 52 s on 4 vCPUs (AMD EPYC).", "Together these used 9.3 vCPU-minutes."]}}